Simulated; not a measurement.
{"formula": "NaTl2IrCl6", "space_group": "Fm-3m", "property": "spin–orbit splittings at the band edges", "method": {"name": "r²SCAN with spin–orbit coupling", "program": "dft", "known_error": "In our tests on 11 semiconductors with no atom heavier than tellurium, r²SCAN's split-off energies were typically 5% under the measured ones (in Carrier and Wei, arXiv:cond-mat/0403409), while its gaps are usually too narrow, and its spin splittings have had only one test against measurement (Sakano et al., arXiv:1205.3005)."}, "notes": ["The bands, and so the gap, were made self-consistent with spin–orbit coupling, with no atom moved.", "The crystal has an inversion, which with time reversal keeps every level twofold, so no band's spins are split.", "The remaining notes are on the crystal's structure and ground state.", "In our tests on compounds of Rh, Ir, Pd, Pt or Au with oxygen or a halogen, the gap in r²SCAN+rVV10 was typically 30 to 50% narrower than HSE06's, which may itself be too wide.", "With spin–orbit coupling a gap in r²SCAN+rVV10 is usually too narrow, so it needn't be nearer the real one than the gap without."], "values": {"r²SCAN_gap_without_the_coupling_eV": 1.99, "r²SCAN_gap_with_the_coupling_eV": 1.77, "valence_top_at": "X", "conduction_bottom_at": "X", "valence_spin_splitting_meV": 0, "valence_spin_splitting_coefficient_α_eV_Å": 0, "conduction_spin_splitting_meV": 0, "conduction_spin_splitting_coefficient_α_eV_Å": 0}, "structure": {"cell": {"a": 9.962}, "sites": [["Na", "4a", 0, 0, 0], ["Tl", "8c", 0.25, 0.25, 0.25], ["Ir", "4b", 0.5, 0.5, 0.5], ["Cl", "24e", 0.2653, 0, 0]], "relaxed_in": "r²SCAN+rVV10", "starting_structure": "a calculated one from the Alexandria database"}, "ground_state": {"method": "r²SCAN+rVV10", "program": "dft", "energy_above_hull_meV_per_atom": 22, "magnetic_order": "none"}, "notes_on_the_results": {"notes": ["Without the coupling, neither edge is a threefold level that lies clear of the other bands, so no split-off energy is given."]}, "run_times": {"this_property": ["r²SCAN single point, 2 runs (10 atoms): 7 s (4×4×4 k-mesh) and 8 s (6×6×6 k-mesh) on 4 vCPUs (Intel Xeon).", "r²SCAN single point with band energies, 2 runs (10 atoms, 4×4×4 k-mesh): 7 s (bands at 4 k-points) and 10 s (bands at 20 k-points) on 4 vCPUs (Intel Xeon).", "r²SCAN+SOC single point with band energies (10 atoms, 4×4×4 k-mesh, with a search for the band edges over many further k-points): 10 s on 16 vCPUs (Intel Xeon).", "Together these used 4.8 vCPU-minutes."]}}